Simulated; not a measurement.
{"molecule": "Zr(NMe2)2(OH)2", "what": "The cross section and rate for the ionisation of bis(dimethylamido)dihydroxozirconium by electrons, with its polarisability, in the gas", "formula": "C4H14N2O2Zr", "ligands": {"NMe2": "dimethylamido", "OH": "hydroxo"}, "about": "Each species is calculated as one molecule in vacuum, in its lowest form found. Molecules are chosen to fill series, and some have never been made.", "series": ["The ions of M(NMe2)2(OH)2, in the gas", "The ions of Zr(OH)2X2, in the gas", "The ions of Zr(NMe2)2X2, in the gas", "The ions of Zr(NMe2)ₙ(OH)2, in the gas", "The ions of Zr(NMe2)₄₋ₙ(OH)ₙ, in the gas", "The ions of Zr(NMe2)2(OH)ₙ, in the gas"], "method": {"structure": "The lowest form found of the neutral, a singlet, from starts that the learned potential OrbMol-v2 proposed. It was relaxed in ωB97X-D3(BJ), in PySCF.", "cross_section": "The binary-encounter-Bethe (BEB) model of Kim and Rudd (Phys. Rev. A 50, 3954), a formula with no fitted constant, on the binding and kinetic energies of Hartree–Fock orbitals from PySCF 2.15.1. Those are in def2-TZVP. The level with the largest share (93%) of the orbital that ωB97X-D3(BJ)'s ion lacks is moved to ωB97M-V's vertical ionisation energy, as is any that lies above that, and the others keep Hartree–Fock's energies, which are often too deep. The rates depend strongly on those levels, so they're rougher than the peak. It's the total over all the ions that a collision gives, but leaves out excitation followed by autoionisation. Orbitals of like energies are listed together. Atoms beyond Ne have that basis uncontracted, and SBKJC core potentials, after Huo and Kim (Chem. Phys. Lett. 319, 576). Ionisation from those cores is left out.", "on_G₀W₀'s_levels": "The same sum, on ωB97X-D3(BJ)'s orbitals in that basis, with their binding energies from PySCF's G₀W₀ (density-fitted, by analytic continuation), and with no level moved. Each estimates a band of the photoelectron spectrum, without spin–orbit coupling, though beyond about 20 eV a real band often breaks up into satellites. Levels that DFT puts deeper than 40 eV only keep DFT's energies, and are marked so. A level's make-up is Löwdin's, in the free atoms' orbitals.", "dipole_and_polarisability": "ωB97M-V without its VV10 term, in PySCF, with all electrons in x2c-TZVPPall and diffuse functions. The polarisability is the electronic part alone, from the dipole in small static fields."}, "checks_against_measurements": ["On 1 measured peak cross section of a transition metal's compound, BEB on Hartree–Fock's levels is off by 0.30 Å² (2.0%), but that is too few to judge. BEB on G₀W₀'s levels is off by 9.7%.", "The rates, and the cross sections away from the peak, aren't checked.", "On 23 measured first photoelectron bands of transition metals' compounds (mostly closed shells), G₀W₀ is off by a mean of 0.25 eV (2.6%) and at most 0.7 eV, which passes the limit of 5% that was set beforehand. Their deeper levels aren't checked.", "On 16 measured polarisabilities (of hydrides, halides, three metallocenes and OsO4), ωB97M-V is off by a mean of 0.31 Å³ (3.6%), which passes the limit of 6% that was set beforehand, as do its trends. It had no case like this one, so this counts as unchecked."], "vertical_ionisation_energy_eV": {"ωB97M-V": 7.75, "PBE0-D3(BJ)": 7.51, "r²SCAN-D4": 7.27, "B2GP-PLYP-D3(BJ)": 7.74}, "Hartree–Fock_orbitals_[binding_eV,kinetic_eV,electrons]": [[9.0, 40.5, 2, "moved to the ionisation energy"], [9.3, 39.8, 2], [12.0, 44.9, 4], [12.8, 57.4, 2], [13.3, 52.6, 4], [13.6, 50.2, 2], [13.8, 36.6, 4], [14.5, 27.4, 4], [16.1, 33.9, 4], [16.6, 27.4, 6], [16.9, 29.6, 2], [17.9, 53.5, 4], [22.1, 39.9, 4], [25.6, 36.7, 4], [31.6, 47.3, 4], [34.2, 73.2, 4], [41.6, 41.2, 6], [68.6, 27.7, 2], [305.9, 436.0, 8], [422.2, 601.9, 4], [558.4, 794.4, 4]], "BEB_cross_section_Å²": {"8 eV": 0.0487, "10 eV": 0.567, "12 eV": 1.24, "15 eV": 3.05, "20 eV": 7.7, "30 eV": 14.9, "50 eV": 21.3, "70 eV": 23.0, "100 eV": 22.8, "200 eV": 18.6, "500 eV": 11.1, "1000 eV": 6.79}, "its_peak": {"eV": 80, "Å²": 23.2}, "BEB_rate_coefficient_for_Maxwellian_electrons_m³_per_s": {"kT = 2 eV": {"value": 7.5e-16, "with_the_methods'_highest_and_lowest_ionisation_energies": [7.5e-16, 9.4e-16]}, "kT = 3 eV": {"value": 5e-15, "with_the_methods'_highest_and_lowest_ionisation_energies": [5e-15, 5.6e-15]}, "kT = 5 eV": {"value": 2.9e-14, "with_the_methods'_highest_and_lowest_ionisation_energies": [2.9e-14, 3.1e-14]}, "kT = 10 eV": {"value": 1.5e-13, "with_the_methods'_highest_and_lowest_ionisation_energies": [1.5e-13, 1.6e-13]}}, "on_G₀W₀'s_levels": {"G₀W₀_levels_[binding_eV,kinetic_eV,electrons,make-up]": [[8.0, 42.2, 2, "67% N 2p"], [8.3, 41.3, 2, "64% N 2p"], [10.6, 51.0, 2, "38% O 2p, 31% N 2p"], [10.8, 48.8, 2, "34% N 2p, 28% O 2p"], [11.1, 56.9, 2, "82% O 2p"], [11.5, 55.5, 2, "84% O 2p"], [11.8, 50.7, 4, "62% O 2p"], [12.9, 34.4, 4, "51% C 2p, 32% H 1s"], [13.7, 28.0, 4, "59% C 2p, 38% H 1s"], [14.9, 34.9, 4, "48% C 2p, 27% N 2p"], [15.3, 28.0, 6, "50% C 2p, 25% H 1s"], [15.5, 32.4, 2, "43% C 2p, 23% H 1s"], [16.1, 53.4, 4, "64% O 2p"], [19.6, 41.0, 4, "32% H 1s, 23% C 2p"], [22.7, 37.9, 4, "48% C 2s, 32% H 1s"], [26.8, 47.9, 4, "40% N 2s, 28% C 2s"], [29.3, 74.4, 4, "71% O 2s"], [36.5, 40.6, 6, "93% Zr 4p"], [60.1, 27.8, 2, "96% Zr 4s", "DFT's"], [279.9, 435.5, 8, "99% C 1s", "DFT's"], [391.2, 601.4, 4, "100% N 1s", "DFT's"], [522.0, 793.8, 4, "100% O 1s", "DFT's"]], "BEB_cross_section_Å²": {"10 eV": 0.661, "12 eV": 1.71, "15 eV": 4.41, "20 eV": 10.2, "30 eV": 18.4, "50 eV": 25.2, "70 eV": 26.8, "100 eV": 26.3, "200 eV": 21.1, "500 eV": 12.5, "1000 eV": 7.62}, "its_peak": {"eV": 76, "Å²": 26.9}, "BEB_rate_coefficient_for_Maxwellian_electrons_m³_per_s": {"kT = 2 eV": 9.8e-16, "kT = 3 eV": 6.6e-15, "kT = 5 eV": 3.9e-14, "kT = 10 eV": 1.9e-13}, "agreement": "Its first level, at 8.03 eV, is 4% above ωB97M-V's vertical ionisation energy. Its peak is 16% above that on Hartree–Fock's levels, and its rate at kT = 3 eV is 34% above theirs."}, "in_ωB97M-V": {"dipole_moment_D": 0.14, "mean_polarisability_Å³": 18.1}, "atoms_in_ωB97X-D3(BJ)_Å": "Zr 0.000 0.000 0.000; C -0.272 -3.106 -0.639; N -0.524 -1.720 -0.963; C -1.270 -1.544 -2.194; H -1.213 -3.675 -0.500; H 0.304 -3.617 -1.436; H 0.304 -3.180 0.296; H -0.735 -1.963 -3.069; H -1.429 -0.469 -2.403; H -2.269 -2.020 -2.149; C 1.160 -0.493 2.921; N 1.262 -0.571 1.481; C 2.527 -1.101 1.009; H 1.953 0.148 3.355; H 0.186 -0.069 3.210; H 1.250 -1.492 3.391; H 2.550 -1.125 -0.096; H 2.695 -2.140 1.358; H 3.388 -0.489 1.342; O -1.545 0.848 0.833; H -2.466 1.077 0.939; O 0.872 1.153 -1.314; H 1.379 1.797 -1.803", "run_times": ["ωB97X-D3(BJ) relaxations of a neutral species, with its vibrations, and its single points in four functionals and with spin–orbit coupling, and its ions at that structure, its Hartree–Fock orbitals and its dipole in small fields, in PySCF (23 atoms): 2,909 s on 8 vCPUs (AMD EPYC).", "ωB97X-D3(BJ) single points of a neutral and its cation, with the neutral's Hartree–Fock orbitals and G0W0 levels, in PySCF (23 atoms): 246 s on 8 vCPUs (Intel Xeon)."]}